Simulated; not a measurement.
{"formula": "Zr4C2Se", "space_group": "R-3m", "property": "Bader charges", "method": {"name": "r²SCAN, with Bader's analysis of the density", "program": "our DFT code", "known_error": "In our tests on over 100 crystals, our DFT code's and VASP's mean charges of an element differed by 0.01 e in the median, and by about 0.3 e at most, in perchlorates, where our DFT code's match a calculation with all the electrons."}, "notes": ["Sites are numbered by element in the order of the structure's list, and are given only where an element's atoms differ by 0.05 e or more.", "A Bader charge is not an oxidation state: in a salt it's usually smaller, and in an alloy it also counts how the atoms share the space.", "Our own script averages the atoms' charges, and gives any maximum of the density on a bond between two like atoms of a non-metal or metalloid to those atoms.", "Electrons between the atoms, as in an electride, count as an atom's unless the density has a maximum there."], "caution": "The crystal's structure or ground state is in some doubt; see the notes after the results.", "structure": {"cell": {"a": 3.422, "c": 35.119}, "sites": [["Zr", "6c", 0, 0, 0.1265], ["Zr", "6c", 0, 0, 0.2769], ["C", "6c", 0, 0, 0.4234], ["Se", "3a", 0, 0, 0]], "relaxed_in": "r²SCAN", "starting_structure": "a calculated one from the Alexandria database"}, "values": {"mean_charges_e": {"Zr": 1.44, "C": -2.23, "Se": -1.27}, "charges_of_unlike_sites_e": {"Zr1": 1.09, "Zr2": 1.79}, "mean_basin_volumes_Å3": {"Zr": 16.1, "C": 15.3, "Se": 23.8}}, "ground_state": {"method": "r²SCAN", "program": "our DFT code", "energy_above_hull_meV_per_atom": 56, "magnetic_order": "ferromagnetic", "kind_of_order_is_decided_in_this_method": false}, "notes_on_the_results": {"notes": ["The remaining notes are on the crystal's structure and ground state.", "The magnetic order is undecided, since a rougher run with opposed spins, which are slight within the atomic spheres, ended near or below parallel spins and wasn't followed up. DFT often gives a metal weak moments that the real one lacks, so this one's may not be real."]}, "run_times": {"this_property": ["Our DFT code, r²SCAN single point with Bader charges (7 atoms, 1,024 k-points, spin-polarised): 25 s on 16 vCPUs (AMD EPYC)."]}}